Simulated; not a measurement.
{"formula": "SrBi2Nb2O9", "space_group": "Cmc2_1", "property": "the optical frequencies, with the atoms that move in each", "method": {"name": "lattice dynamics at Γ, starting from the crystal as relaxed in SCAN", "program": "VASP 6.6.1", "run_in": "SCAN", "as_run": ["VASP calculated the vibrations at Γ from displacements in SCAN, for the relaxed crystal."], "in_general": "The harmonic frequencies at the zone centre of the primitive cell are calculated in the ground state's own method and magnetic order, for a metal or an insulator. They leave out the longitudinal shift, anharmonicity and the rest of the zone, so they can't show that a crystal is stable. Against 15 or more crystals' measurements, r²SCAN's and HSE06's highest frequency was typically 2 or 3% off, more if soft. Our DFT code gives the force constants, or VASP the forces on displaced atoms, from which our own scripts take them. The scripts impose the crystal's symmetry and the acoustic sum rule, and find the modes."}, "notes": ["VASP calculated the vibrations at Γ from displacements in SCAN, for the relaxed crystal."], "values": {"lowest_optical_vibration_at_Γ_in_cm⁻¹": 34, "highest_vibration_at_Γ_without_the_longitudinal_shift_in_cm⁻¹": 885}, "structure": {"cell": {"a": 24.898, "b": 5.551, "c": 5.568}, "sites": [["Sr", "4a", 0, 0.2483, 0], ["Bi", "8b", 0.1997, 0.2209, 0.0708], ["Nb", "8b", 0.084, 0.2511, 0.494], ["O", "4a", 0, 0.2986, 0.4625], ["O", "8b", 0.0678, 0.0229, 0.7391], ["O", "8b", 0.0857, 0.4684, 0.1892], ["O", "8b", 0.1573, 0.1824, 0.4631], ["O", "8b", 0.2492, 0.4832, 0.2825]], "relaxed_in": "SCAN", "starting_structure": "a calculated one from the Materials Project"}, "notes_on_the_results": {"notes": ["Optical vibrations at Γ in cm⁻¹, each with the element that has the largest share of its kinetic energy: 34 (56% Bi), 39 (84% Bi), 45 (51% Bi), 51 (52% Bi), 72 (79% Bi), 78 (82% Bi), 79 (97% Bi), 80 (84% Bi), 100 (77% Bi), 102 (59% O), 104 (50% O), 107 (57% Nb), 124 (58% Bi), 128 (43% O), 132 (51% O), 140 (57% Sr), 141 (85% Sr), 144 (75% Bi), 145 (54% Nb), 147 (65% O), 154 (84% Bi), 158 (65% Sr), 162 (79% O), 168 (57% Sr), 174 (40% O), 179 (44% O), 184 (53% Sr), 197 (69% O), 204 (75% O), 207 (66% O), 222 (74% O), 224 (89% O), 224 (61% O), 233 (57% O), 236 (87% O), 249 (86% O), 249 (79% O), 250 (93% O), 265 (88% O), 270 (87% O), 270 (96% O), 274 (60% O), 286 (83% O), 305 (98% O), 309 (95% O), 310 (93% O), 311 (60% Nb), 326 (67% O), 326 (63% O), 327 (68% Nb), 330 (97% O), 346 (84% O), 360 (55% Nb), 364 (99% O), 367 (99% O), 396 (98% O), 420 (93% O), 422 (100% O), 426 (89% O), 436 (93% O), 438 (88% O), 441 (97% O), 444 (99% O), 448 (96% O), 453 (91% O), 480 (99% O), 507 (96% O), 534 (97% O), 549 (98% O), 565 (99% O), 567 (98% O), 586 (97% O), 608 (93% O), 631 (86% O), 632 (89% O), 634 (86% O), 644 (86% O), 738 (97% O), 787 (87% O), 885 (99% O), 885 (99% O). In a polar crystal these are the transverse frequencies.", "Each element's frequency in cm⁻¹, if one of its atoms moved in every primitive cell, all in step, with the other atoms held, as a root mean square over sites and directions: Sr 159, Bi 118, Nb 289 and O 431. The root mean square of all the frequencies at Γ, with the three acoustic ones as zero, is 367 cm⁻¹."]}, "run_times": {"this_calculation": ["VASP, SCAN forces in one displaced cell for Γ phonons, 44 runs (28 atoms, 48 k-points): 7.8 to 40 min each on 16 vCPUs, summing to 10 h."]}}